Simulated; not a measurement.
{"material": "amorphous SiO₂/largely crystalline HfO₂ with an oxide layer of 75% Gd and 25% B", "family": "dipole layers between amorphous silica and largely crystalline hafnia", "design": {"dopant": "B", "codopant": "Gd", "share": 75}, "added_cations_1e14_per_cm2": {"B": 1.81, "Gd": 5.44}, "method": "Learned potentials made this structure. NEP89 quenched the two films, and PET-MAD relaxed them, and then, with every mass set to 25 u, melted the middle of the stack at 5000 K, held it at 3200 K for 4.5 ps, cooled it to 1400 K in 9 ps and then to 100 K, and relaxed it. r²SCAN in VASP at 420 eV (PAW, Γ point, dipole correction) then relaxed it for up to 12 steps, towards 0.12 eV/Å. Atoms tagged 0 stayed where the potentials put them, and those tagged 2 moved as one body. A threshold shift is the vacuum step of a blank, which is the same stack with a layer of HfO₂, less this stack's. The learned potential is poor for open 4f shells, so it melted Y in place of Gd, and only the DFT relaxation tells the two apart. There Gd is trivalent, with its 4f electrons held in the core, so their levels are left out of the gap. Our DFT code has no PAW file of Eu, Gd or Yb with 4f in the core, so VASP calculated these cells. The undoped ones are our DFT code's.", "check_against_measurements": "This method missed its check: for six elements, differences between mean shifts were 0.32 V off, where 0.25 was allowed and predicting no change gives 0.44. That supports a large change's direction, and not its size. The other quantities are unchecked. No measured shift was compared for B. Measured with Gd alone, in other stacks: about −0.35 V from a cap of unknown dose, though +0.11 V without the gate's silicon overlayer (Caraveo-Frescas et al., Applied Physics Letters, 2012).", "limits": "There is no silicon channel, gate metal or fixed charge, and the layer was put at the interface by hand. The potentials have no explicit long-range electrostatics. PET-MAD's energies favour large dipoles more than r²SCAN's do, so it probably exaggerates differences between layers. The slab's free faces can set its gap. The melt's height is fixed by an assumed volume for each oxide, which the added thickness mostly repeats.", "note": "This is one small glass. Its step scatters from glass to glass by 0.6 to 1.2 V, depending on the layer, so only the mean of many is a prediction. A state's shares are of its weight inside VASP's PAW spheres, and another division would give other shares.", "zero_of_the_shifts": "The blank only adds HfO₂ to HfO₂, which should shift nothing, yet its vacuum step lies 0.26 ± 0.05 V from that of the stack with no layer, for an unknown cause. So the zero of these shifts is unsure by about that much, and those from the blank were mostly more negative than the measured ones.", "threshold_shift_of_all_cells_V": {"mean": -0.361, "standard_error": 0.087, "cells": 128, "mean_from_the_stack_with_no_layer": -0.096}, "r2SCAN": {"vacuum_step_hafnia_less_silica_eV": -1.203, "slab_gap_eV": 3.457, "highest_filled_state_shares": {"O": 0.94, "Si": 0.0, "Hf": 0.01, "Gd": 0.05, "B": 0.0}, "lowest_empty_state_shares": {"O": 0.19, "Si": 0.0, "Hf": 0.8, "Gd": 0.0, "B": 0.0}, "threshold_shift_V": -0.487, "largest_force_left_eV_per_angstrom": 0.256, "dopants": {"B": {"effective_coordination_number": 2.96, "oxygen_bond_angstrom": 1.364, "share_of_its_oxygens_on_Si": 0.17, "share_of_its_oxygens_on_Hf": 0.83}, "Gd": {"effective_coordination_number": 5.11, "oxygen_bond_angstrom": 2.277, "share_of_its_oxygens_on_Si": 0.45, "share_of_its_oxygens_on_Hf": 0.55}}, "Si_O_Si_bridges": 41, "oxygens_on_one_Si": 14, "O_O_bonds": 0}, "structure_from_the_learned_potentials": {"cell_angstrom": [10.5, 10.5, 29.0], "elements": "O O O O O O O O O Si O O Si Si O Si Si Si O O O O O O O Si O O O O O Si O O O O O O O O O O Si Si Si O Si O O O Si O O O Si Si O O Si Si Si O Si O Si Si O O Si O Si Si O Hf O O O O O O O Hf Hf O O O Hf Hf O Hf O O O Hf Hf O Hf O O O Hf O O O O O O Hf O O O O Hf O O Hf O Hf Hf O O O O Hf O Hf O O O O O Hf O Hf Hf O Hf Hf O Hf O Hf O O O O O Gd O O B O O Gd Gd O O O Gd O B Gd O Gd", "tags": "10010001001010111010110111011000110111100011001000000010111011111011000022212112122111212112221111111212121121222111112212211211122222122122212211111111111111111111", "positions_angstrom": [[2.968, 1.939, 10.304], [7.977, 2.748, 6.908], [0.426, 9.484, 7.491], [0.231, 1.43, 14.108], [2.584, 2.646, 5.781], [4.185, 0.449, 6.242], [9.515, 9.741, 5.304], [1.791, 5.659, 10.01], [2.039, 4.202, 7.807], [7.746, 1.691, 8.104], [9.126, 1.179, 11.359], [6.371, 1.012, 7.647], [2.212, 0.773, 9.472], [0.568, 9.525, 5.864], [8.288, 6.135, 12.755], [5.107, 4.349, 9.144], [1.814, 5.946, 11.617], [9.56, 9.828, 8.278], [6.992, 1.822, 12.383], [1.297, 8.131, 5.367], [8.616, 6.032, 10.202], [2.973, 9.852, 9.515], [8.597, 4.931, 5.667], [7.346, 0.528, 17.414], [7.532, 2.249, 9.629], [3.306, 4.093, 13.815], [0.085, 3.268, 6.279], [6.815, 7.22, 14.794], [4.655, 2.921, 8.43], [8.351, 9.051, 7.523], [9.152, 0.88, 8.108], [5.559, 10.349, 6.9], [2.026, 3.82, 14.727], [0.211, 5.667, 11.962], [2.138, 6.81, 7.543], [10.364, 9.762, 12.379], [9.5, 9.417, 9.841], [5.046, 3.588, 10.647], [2.788, 5.018, 12.508], [9.245, 4.48, 8.251], [2.243, 1.184, 7.933], [7.773, 6.522, 7.618], [9.134, 5.374, 11.603], [3.759, 8.382, 12.023], [9.147, 3.828, 6.742], [1.614, 5.299, 5.484], [4.516, 2.2, 9.923], [8.038, 7.598, 5.281], [1.598, 0.23, 5.531], [6.657, 4.666, 8.878], [1.607, 3.85, 6.289], [4.051, 5.562, 8.801], [10.165, 6.702, 6.647], [6.602, 9.758, 5.76], [7.963, 2.347, 11.199], [1.216, 6.734, 6.208], [0.806, 0.653, 10.187], [4.622, 7.697, 13.183], [4.583, 9.698, 9.601], [2.69, 1.112, 6.364], [8.067, 6.31, 14.34], [2.375, 7.501, 11.768], [7.122, 1.435, 16.048], [4.773, 8.538, 10.711], [10.102, 10.429, 10.962], [8.066, 5.465, 8.798], [5.166, 0.689, 10.095], [5.873, 2.458, 16.03], [8.619, 6.443, 6.245], [5.19, 9.317, 8.132], [2.451, 5.576, 8.555], [8.099, 9.102, 5.911], [5.575, 4.0, 21.901], [4.105, 7.501, 23.289], [2.81, 2.254, 23.664], [1.628, 5.605, 20.092], [5.252, 9.25, 23.714], [6.864, 5.722, 20.038], [8.756, 9.342, 14.844], [8.105, 4.002, 21.711], [4.26, 2.025, 20.092], [6.692, 5.75, 22.192], [1.441, 2.254, 22.189], [9.565, 9.903, 19.273], [0.149, 2.86, 17.638], [4.047, 5.918, 19.58], [1.442, 9.252, 22.187], [0.56, 4.786, 18.346], [0.003, 2.25, 23.715], [4.207, 10.276, 20.013], [4.444, 8.341, 19.253], [2.81, 9.255, 23.661], [2.809, 5.757, 23.663], [4.105, 0.5, 23.291], [7.975, 3.949, 19.486], [1.564, 2.39, 20.021], [3.294, 4.005, 19.633], [3.284, 0.264, 15.072], [1.528, 0.339, 17.481], [5.201, 3.668, 18.767], [6.298, 4.392, 16.168], [2.855, 7.502, 21.704], [2.437, 4.312, 17.956], [5.25, 5.75, 23.714], [2.196, 9.326, 20.061], [8.06, 5.753, 23.668], [9.063, 2.104, 19.503], [3.227, 9.937, 16.864], [0.325, 4.003, 21.902], [6.428, 9.686, 20.11], [0.326, 7.503, 21.901], [0.004, 9.252, 23.714], [9.356, 7.502, 23.294], [4.358, 0.318, 18.178], [0.55, 8.752, 15.146], [4.576, 6.952, 15.003], [2.546, 8.049, 17.394], [1.138, 7.077, 16.238], [4.104, 4.0, 23.292], [8.105, 0.502, 21.71], [7.457, 7.805, 18.132], [8.061, 2.254, 23.669], [8.107, 7.501, 21.71], [0.448, 1.272, 18.834], [7.609, 4.131, 17.601], [6.692, 2.252, 22.194], [6.632, 2.206, 19.984], [5.401, 6.052, 16.942], [2.622, 6.799, 15.054], [2.855, 0.503, 21.705], [5.577, 0.502, 21.902], [9.358, 0.501, 23.293], [0.326, 0.502, 21.898], [1.44, 5.754, 22.188], [2.539, 7.418, 19.393], [5.252, 2.251, 23.719], [6.693, 9.252, 22.191], [7.898, 0.418, 19.432], [5.579, 7.501, 21.901], [9.355, 4.002, 23.296], [8.061, 9.255, 23.667], [5.698, 6.807, 18.782], [2.852, 4.003, 21.708], [0.002, 5.752, 23.717], [8.501, 2.041, 15.474], [8.71, 3.778, 11.539], [7.847, 4.856, 14.988], [9.123, 7.501, 19.494], [9.468, 7.072, 14.918], [4.601, 4.871, 14.635], [5.36, 2.579, 19.53], [0.512, 7.057, 18.33], [3.388, 9.917, 12.477], [4.874, 0.93, 13.571], [6.972, 8.936, 16.242], [9.448, 5.245, 19.517], [4.85, 8.668, 16.109], [0.272, 5.274, 16.434], [1.56, 10.33, 13.765], [6.651, 0.324, 14.901], [9.729, 8.44, 14.889], [0.152, 3.168, 15.465], [3.937, 2.703, 13.284], [8.734, 0.731, 13.657]]}, "structure_after_r2SCAN": {"cell_angstrom": [10.5, 10.5, 29.0], "elements": "O O O O O O O O O Si O O Si Si O Si Si Si O O O O O O O Si O O O O O Si O O O O O O O O O O Si Si Si O Si O O O Si O O O Si Si O O Si Si Si O Si O Si Si O O Si O Si Si O Hf O O O O O O O Hf Hf O O O Hf Hf O Hf O O O Hf Hf O Hf O O O Hf O O O O O O Hf O O O O Hf O O Hf O Hf Hf O O O O Hf O Hf O O O O O Hf O Hf Hf O Hf Hf O Hf O Hf O O O O O Gd O O B O O Gd Gd O O O Gd O B Gd O Gd", "tags": "10010001001010111010110111011000110111100011001000000010111011111011000022212112122111212112221111111212121121222111112212211211122222122122212211111111111111111111", "positions_angstrom": [[2.959, 1.937, 10.29], [7.977, 2.748, 6.908], [0.426, 9.484, 7.491], [0.07, 1.468, 14.023], [2.584, 2.646, 5.781], [4.185, 0.449, 6.242], [9.515, 9.741, 5.304], [1.751, 5.654, 9.986], [2.039, 4.202, 7.807], [7.746, 1.691, 8.104], [9.087, 1.176, 11.307], [6.371, 1.012, 7.647], [2.198, 0.764, 9.473], [0.568, 9.525, 5.864], [8.237, 6.154, 12.724], [5.109, 4.35, 9.142], [1.771, 5.946, 11.587], [9.56, 9.828, 8.278], [6.954, 1.858, 12.351], [1.297, 8.131, 5.367], [8.599, 6.057, 10.19], [2.968, 9.846, 9.499], [8.597, 4.931, 5.667], [7.134, 0.492, 17.408], [7.514, 2.273, 9.611], [3.162, 4.039, 13.756], [0.085, 3.268, 6.279], [6.73, 6.858, 14.92], [4.658, 2.922, 8.425], [8.351, 9.051, 7.523], [9.152, 0.88, 8.108], [5.559, 10.349, 6.9], [1.852, 3.82, 14.638], [0.17, 5.694, 11.946], [2.138, 6.81, 7.543], [10.253, 9.732, 12.38], [9.496, 9.399, 9.83], [5.04, 3.594, 10.646], [2.728, 4.996, 12.454], [9.245, 4.48, 8.251], [2.243, 1.184, 7.933], [7.773, 6.522, 7.618], [9.104, 5.392, 11.584], [3.722, 8.365, 12.015], [9.147, 3.828, 6.742], [1.614, 5.299, 5.484], [4.509, 2.204, 9.922], [8.038, 7.598, 5.281], [1.598, 0.23, 5.531], [6.657, 4.666, 8.878], [1.607, 3.85, 6.289], [4.051, 5.562, 8.801], [10.165, 6.702, 6.647], [6.602, 9.758, 5.76], [7.947, 2.366, 11.176], [1.216, 6.734, 6.208], [0.811, 0.619, 10.228], [4.581, 7.685, 13.19], [4.577, 9.69, 9.6], [2.69, 1.112, 6.364], [8.085, 6.181, 14.327], [2.35, 7.487, 11.736], [6.965, 1.408, 16.047], [4.756, 8.531, 10.716], [10.063, 10.417, 10.959], [8.066, 5.465, 8.798], [5.154, 0.686, 10.103], [5.817, 2.549, 15.98], [8.619, 6.443, 6.245], [5.19, 9.317, 8.132], [2.451, 5.576, 8.555], [8.099, 9.102, 5.911], [5.428, 3.918, 21.828], [3.958, 7.418, 23.216], [2.662, 2.171, 23.591], [1.481, 5.523, 20.035], [5.104, 9.168, 23.641], [6.729, 5.67, 19.992], [8.552, 9.226, 14.736], [7.957, 3.919, 21.638], [4.106, 1.911, 20.0], [6.544, 5.668, 22.119], [1.294, 2.171, 22.116], [9.415, 9.884, 19.143], [-0.001, 2.854, 17.52], [3.891, 5.84, 19.53], [1.295, 9.17, 22.113], [0.451, 4.74, 18.291], [-0.144, 2.168, 23.642], [4.081, 10.174, 19.949], [4.31, 8.242, 19.176], [2.663, 9.173, 23.588], [2.661, 5.674, 23.59], [3.958, 0.418, 23.218], [7.779, 3.9, 19.398], [1.384, 2.323, 19.94], [3.16, 3.927, 19.581], [3.219, 0.229, 15.052], [1.402, 0.288, 17.421], [5.114, 3.651, 18.831], [6.288, 4.461, 15.969], [2.708, 7.42, 21.631], [2.316, 4.223, 17.909], [5.103, 5.667, 23.641], [2.075, 9.235, 20.004], [7.912, 5.671, 23.595], [8.882, 2.067, 19.361], [3.089, 9.886, 16.822], [0.178, 3.92, 21.829], [6.29, 9.607, 20.046], [0.179, 7.42, 21.828], [-0.144, 9.17, 23.641], [9.209, 7.419, 23.221], [4.249, 0.21, 18.119], [0.4, 8.8, 15.124], [4.388, 6.861, 14.971], [2.397, 8.01, 17.341], [0.987, 7.083, 16.189], [3.957, 3.917, 23.219], [7.958, 0.42, 21.636], [7.272, 7.699, 18.08], [7.914, 2.172, 23.596], [7.959, 7.418, 21.637], [0.278, 1.266, 18.7], [7.428, 4.251, 17.526], [6.545, 2.17, 22.121], [6.494, 2.121, 19.959], [5.198, 5.947, 16.871], [2.449, 6.792, 14.975], [2.708, 0.42, 21.632], [5.43, 0.42, 21.829], [9.21, 0.418, 23.22], [0.179, 0.42, 21.825], [1.293, 5.671, 22.115], [2.403, 7.349, 19.34], [5.104, 2.169, 23.646], [6.546, 9.169, 22.118], [7.759, 0.372, 19.39], [5.432, 7.419, 21.828], [9.208, 3.919, 23.222], [7.913, 9.172, 23.594], [5.527, 6.676, 18.708], [2.705, 3.92, 21.634], [-0.145, 5.67, 23.643], [8.386, 1.925, 15.503], [8.7, 3.795, 11.516], [8.065, 4.661, 14.886], [8.959, 7.392, 19.45], [9.424, 7.033, 14.907], [4.482, 4.807, 14.544], [5.22, 2.505, 19.513], [0.402, 6.992, 18.296], [3.311, 9.894, 12.439], [4.771, 0.883, 13.504], [6.802, 8.859, 16.222], [9.299, 5.125, 19.433], [4.689, 8.566, 16.041], [0.179, 5.291, 16.405], [1.456, 10.393, 13.756], [6.48, 0.301, 14.906], [9.608, 8.423, 14.834], [-0.136, 3.274, 15.338], [3.756, 2.637, 13.214], [8.591, 0.679, 13.618]]}, "run_times": ["melt and quench of 2 cells with the learned potential PET-MAD, 64 runs (164 atoms): 2,567 to 9,556 s each on 4 vCPUs (AMD EPYC, Intel Xeon).", "r²SCAN relaxation in VASP, 128 runs (164 atoms): 756 to 5,720 s each on 16 vCPUs (AMD EPYC, Intel Xeon).", "HSE06 single point in VASP, 4 runs (164 atoms): 1,456 to 2,248 s each on 16 vCPUs (AMD EPYC, Intel Xeon)."]}